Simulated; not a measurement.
{"fragment": "CH3CHCH2", "formula": "C3H6", "covered_by": "AlCl*, 6 in the cell, or 6.6 a nm²", "face": "CoAl(110)", "about": "Part of a network of reactions for the thermal atomic layer deposition of CoAl on itself. The slab was cut from the crystal at rev-vdW-DF2's lattice (a = 2.839 Å), and is 6.2 Å thick, with its lowest 50% of atoms held and Al and Co outermost. It's the face that NiAl and RhAl have lowest in rev-vdW-DF2, and its surface energy is 5% above that of CoAl's own lowest, (210), at the middle of the film's range of chemical potentials. In rev-vdW-DF2's tests of this slab with Cl, CO and an adatom, a finer k-mesh than the energies' moved an energy of adsorption by up to 0.02 eV (0.8%), a wider cell (where the site was the same) by 0.006 eV (0.3%), and more held layers by 0.04 eV (1.9%), where the percentages are of those energies' mean size. The clean slab has no moment in rev-vdW-DF2, but r²SCAN+rVV10 has a magnetic state that is 41 meV an atom lower, which isn't used.", "method": "Plane-wave PAW DFT in our DFT code. rev-vdW-DF2 made the structures and vibrations, from starts that learned potentials proposed, and r²SCAN+rVV10, optB88-vdW and RPBE are single points on those structures. optB88-vdW is close kin to rev-vdW-DF2, so their agreement shows little. RPBE has no dispersion, so it binds large fragments too weakly, to the slab and to each other. A star marks what is adsorbed. Energies are electronic, with no zero-point energy unless they say so. PET-MAD ran with D3 dispersion. The slab is Al32Co32, with its lowest 32 atoms held, in a cell of 0.91 nm² by 22.5 Å, with a dipole correction. Its k-mesh is 2×2 shifted for structures and 3×3 shifted for energies, which are extrapolated from a Gaussian smearing of 0.2 eV. Each energy had a search for lower electronic states. rev-vdW-DF2's also tested for a magnet, and the other methods have spin only where it found one. In a bond or a structure the slab's atoms are marked (s) and the layer's (l), and z is from the slab's highest atom under the layer alone. Atoms count as bonded within 1.22 times the sum of their covalent radii plus 0.1 Å, and hollows of different stacking aren't told apart. Wavenumbers are with the slab held still, so by the reduced mass the stretch of a bond to one of its atoms is too low, by up to about half where that atom is much the lighter. The layer is held still too, so the stretch of a heavy atom's bond to one of its light atoms can be several times too low. The layer's copies are spectators, and whatever the equation names is added to them. Every structure has that same count, which stay whole on the slab but are arranged anew, and its energy is taken against the layer alone, as its own search arranged it, which needn't be the lowest way. What is added can squeeze the spectators into the rest of a small cell, which can cost more than on a wide face at this coverage. Only a metal atom that is added, bare or in a complex, may bond to spectators, and not if one of its ligands is their like. Any other bond to one counts as another species, and so as another step. Whether such a layer would form, or last at a process's temperature, isn't tested here.", "the_layer_alone_in_rev-vdW-DF2": {"copies_by_their_bonds": {"Al to 2 Al and 2 Co": 6}, "contacts_of_bonding_length_between_copies": {"Al–Cl": 6, "Al–Al": 4}}, "known_errors": ["Against 9 binding energies of H, O and small molecules on Ru, Rh and Ir, derived from measurements, the mean absolute error was 0.33 eV (29% of the mean size) in rev-vdW-DF2, 0.49 (43%) in r²SCAN+rVV10, 0.33 (29%) in optB88-vdW and 0.29 (25%) in RPBE. In rev-vdW-DF2, all of them were too strong. RPBE's error is mostly that of NH₃ and two alkanes, which it binds too weakly or not at all. In rev-vdW-DF2, 7 differences between them of over 0.2 eV (0.61 on average) were 25% off, and 100% had the right sign. So rev-vdW-DF2 missed our pass mark (0.2 eV and 25%, with differences under 50% off and 85% right in sign). Trends between faces are barely tested. No measured case had a halogen, a precursor or a large ligand, or was on Mo or a compound.", "That check is of clean faces. Among spectators only two values were checked, water's binding among O on Ru and CO's barrier to burning among O on Rh (with 0.44 of a layer, against the measured 0.5), and the mean absolute error was 0.18 eV (20% of the mean size) in rev-vdW-DF2, 0.33 (37%) in r²SCAN+rVV10, 0.18 (21%) in optB88-vdW and 0.27 (30%) in RPBE. These are too few for a pass.", "A lower arrangement may exist. A fragment that is no step's reactant has seldom had such a start.", "Of 161 random states and tops on covered faces, a search twice as long from another seed found one lower by over 0.1 eV for 29 (18%), by 1.12 eV at most, and only a higher one for 25. It found one for 1 of the 2 that had none.", "In 14 random cases with no spin in the narrower cells, VASP's r²SCAN+rVV10 gave the saddles' heights over their two ends within 0.008 eV of this program's on average (1.0% of their mean size), and 0.04 eV at worst."], "search": "The learned potential PET-MAD relaxed 72 starts, and then 48 changes to the lowest. Some were set aside, as it bonded to a spectator (9 starts); a spectator broke up (4 starts); a spectator rose out of contact with the slab (1 start). Another learned potential relaxed the lowest again. DFT relaxed 5 of the proposed structures.", "reaction": "CH3CHCH2(g) → CH3CHCH2*", "its_energy_eV": {"covered": {"rev-vdW-DF2": -0.5, "r²SCAN+rVV10": -0.7, "optB88-vdW": -0.37, "RPBE": 1.0, "range": "1.70 eV, 265% of their mean size (0.33 eV without RPBE)", "signs": "differ, but only by RPBE's"}, "clean": {"rev-vdW-DF2": -1.39, "r²SCAN+rVV10": -1.67, "optB88-vdW": -1.25, "RPBE": -0.44}}, "rise_from_the_clean_face_eV": {"rev-vdW-DF2": 0.89, "r²SCAN+rVV10": 0.97, "optB88-vdW": 0.88, "RPBE": 1.44, "range": "0.56 eV, 54% of their mean size (0.09 eV without RPBE)", "signs": "agree"}, "in_rev-vdW-DF2": {"bonded": "C to 1 Al and 2 Co; H to 1 Co; C to 1 Co", "bonded_on_the_clean_face": "C to 1 Al and 2 Co; H to 1 Co; C to 1 Co", "bonds_to_the_slab_Å": {"C1–Co(s)": [2.02, 2.18], "C1–Al(s)": [2.22], "H3–Co(s)": [1.68], "C4–Co(s)": [2.03]}, "own_bonds_Å": {"C1–H2": 1.11, "C1–H3": 1.2, "C1–C4": 1.45, "C4–H5": 1.1, "C4–C6": 1.51, "C6–H7": 1.1, "C6–H8": 1.11, "C6–H9": 1.1}, "bader_charge_e": -0.72, "bader_charges_e": {"C1": -0.55, "H2": 0.03, "H3": -0.09, "C4": -0.13, "H5": -0.03, "C6": 0.03, "H7": 0.01, "H8": 0.01, "H9": -0.0}, "work_function_eV": {"the_layer_alone": 4.66, "with_it": 4.4}, "wavenumbers_cm-1": "127 170 238 254 276 378 431 476 746 857 912 981 1012 1101 1140 1170 1317 1347 1393 1417 1429 1947 2870 2906 2909 3000 3041", "to_the_nearest_spectators_Å": ["H3–Al(l) 2.10", "H2–Cl(l) 2.81", "H2–Al(l) 2.86"], "structure_Å": "C1 0.00 0.00 1.44; H2 -0.78 0.51 2.05; H3 -0.21 -1.17 1.58; C4 1.36 0.23 1.90; H5 1.91 -0.71 2.10; C6 1.63 1.23 2.99; H7 2.71 1.43 3.10; H8 1.27 0.84 3.95; H9 1.13 2.19 2.79; Al(s) -1.31 0.83 -0.14; Co(s) 1.13 0.72 -0.06; Co(s) -0.46 -1.54 -0.03; Al(l) -1.38 -2.89 1.82; Cl(l) -1.61 2.72 3.57; Al(l) -3.16 2.08 1.86"}, "run_times": ["a search for a fragment's layers with the learned potential PET-MAD (84 atoms): 1,362 s on 16 vCPUs (AMD EPYC).", "anneals by molecular dynamics, and relaxations with a learned potential, and not DFT (76 atoms): 79 s on one shared H100.", "relaxations with a learned potential, and not DFT, 2 runs (76 to 85 atoms): 1 to 2 s each on one shared H100.", "rev-vdW-DF2 relaxation of a slab in our DFT code, 9 runs (76 to 85 atoms): 34 to 160 s each on 16 vCPUs (AMD EPYC, Intel Xeon).", "rev-vdW-DF2 single point on a slab in our DFT code, with a search for lower electronic states, 4 runs (76 to 85 atoms): 43 to 1,453 s each on 16 vCPUs (AMD EPYC, Intel Xeon).", "a search for a fragment's poses with the learned potential PET-MAD (73 atoms): 408 s on 16 vCPUs (AMD EPYC).", "a search for a fragment's poses among spectators with the learned potential PET-MAD (85 atoms): 344 s on 16 vCPUs (AMD EPYC).", "r²SCAN+rVV10 single point on a slab in our DFT code, with a search for lower electronic states, 2 runs (76 to 85 atoms): 124 to 185 s each on 16 vCPUs (AMD EPYC, Intel Xeon).", "optB88-vdW single point on a slab in our DFT code, with a search for lower electronic states, 2 runs (76 to 85 atoms): 55 to 160 s each on 16 vCPUs (AMD EPYC, Intel Xeon).", "RPBE single point on a slab in our DFT code, with a search for lower electronic states, 2 runs (76 to 85 atoms): 39 to 46 s each on 16 vCPUs (AMD EPYC, Intel Xeon).", "rev-vdW-DF2 force constants of an adsorbate by finite differences in our DFT code, 2 runs (85 atoms): 235 to 279 s each on 16 vCPUs (AMD EPYC)."]}